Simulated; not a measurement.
{"formula": "In(TeO3)F", "space_group": "P2_1/c", "property": "vacancy", "of": {"defect": "O vacancy", "site": ["O", "4e", 0.2707, 0.5656, 0.3576], "charge": 0}, "method": {"name": "r²SCAN+rVV10 supercell, relaxed in a fixed cell", "program": "dft", "known_error": "In 25 pure metals the vacancy's energy was 0.3 eV from the measured one on average and up to 1.1 eV off, and O's in twelve oxides 0.8 eV and up to 1.9; no alloy or metallic compound was checked, and of magnetic compounds only two oxides, whose O vacancies were 0.3 and 0.9 eV too high."}, "notes": ["It is in a supercell of 96 atoms that repeats every 11.2 Å.", "In the compound the chemical potential of O is at most its element's, and wherever it is lower, the vacancy costs less by as much.", "Only the neutral defect was calculated, though in a crystal with a gap a charged one may cost less.", "An element's sites are numbered in the order in which the structure lists them.", "The values leave out spin–orbit coupling.", "The remaining notes are on the crystal's structure and ground state.", "The gap in r²SCAN+rVV10 is typically 20 to 30% too narrow, by our tests."], "values": {"formation_energy_with_its_atom_put_in_its_element_eV": 3.63, "the_same_with_no_atom_moved_eV": 4.1, "element_as": "O₂ molecules", "change_of_net_moment_muB": 0.0}, "structure": {"cell": {"a": 8.135, "b": 5.359, "c": 7.87, "beta": 88.37}, "sites": [["In", "4e", 0.1379, 0.2276, 0.3238], ["Te", "4e", 0.2974, 0.706, 0.1359], ["O", "4e", 0.0988, 0.5994, 0.668], ["O", "4e", 0.161, 0.0766, 0.5695], ["O", "4e", 0.2707, 0.5656, 0.3576], ["F", "4e", 0.3777, 0.051, 0.2781]], "relaxed_in": "r²SCAN+rVV10", "starting_structure": "a measured one from the Crystallography Open Database"}, "ground_state": {"method": "r²SCAN+rVV10", "program": "dft", "energy_above_hull_meV_per_atom": 0, "magnetic_order": "none"}, "notes_on_the_results": {"notes": ["Of the sites that DFT relaxed, the cheapest is O3.", "Relaxing moves the nearest atoms: 1 Te by 0.31 Å inwards; 1 In by 0.03 Å outwards.", "The crystal's gap in r²SCAN+rVV10 is 3.98 eV, and the vacancy leaves 2.0 electrons in it, about 1.4 eV above the valence band. Its empty levels lie down to about 0.1 eV under the conduction band.", "A learned potential (PET-OMat) gave DFT its first guesses. It also pushed the atoms around this vacancy to look for other minima, and the lowest that it reached in that way led DFT to the same energy as another starting structure. From the undistorted crystal, DFT reached the same energy. Also relaxed: O2, 0.23 eV higher (its largest move is O's 0.39 Å, its shortest new contact is In–O at 2.59 Å and its highest filled level lies about 1.0 eV above the valence band); O1 from its first guess, 0.50 eV higher (its largest move is Te's 0.31 Å, its shortest new contact is In–Te at 3.05 Å and its highest filled level lies about 1.1 eV above the valence band); O1 from a pushed guess, 0.53 eV higher (its largest move is O's 0.51 Å, its shortest new contact is In–O at 2.38 Å and its highest filled level lies about 1.0 eV above the valence band)."]}, "run_times": {"this_property": ["The learned potential PET-OMat, relaxations of a supercell with a vacancy (95 atoms, 3 defect positions): 96 s on 16 vCPUs (AMD EPYC).", "r²SCAN+rVV10 relaxation in a fixed cell, 9 runs (6 k-points): from 50 s (95 atoms, 8 steps) to 2.3 min (95 atoms, 12 steps) on 16 vCPUs (Intel Xeon), summing to 13 min.", "r²SCAN+rVV10 single point, 21 runs: from 13 s (24 atoms, 64 k-points) to 2.7 min (95 atoms, 6 k-points, spin-polarised) on 16 vCPUs, summing to 24 min.", "r²SCAN+rVV10 single point (24 atoms, 24 k-points): 6 s on 4 vCPUs (AMD EPYC).", "Together these used 10 vCPU-hours.", "Its runs, timed or not, include those on the perfect crystal, but not any shared ones behind its element's energy."]}}